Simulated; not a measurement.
{"material": "amorphous Lu₂O₃ on SiGe", "family": "amorphous insulators on silicon, germanium and other cubic channels", "design": {"channel": "SiGe", "host": "Lu", "guest": null, "share": 0.2, "nitrogen": 0}, "what": "one periodic stack of amorphous Lu₂O₃ and SiGe(001), with two interfaces", "formula": "Lu46Ge44O85Si44", "method": "A stack is periodic, with two abrupt interfaces on SiGe(001), and has no native oxide, interlayer, hydrogen or fixed charge. The insulator has just enough extra anions to take the electrons of the faces' cut bonds. The channel is an unstrained, ordered cell of eight atoms, and not a random alloy. The insulator was melted and quenched between the faces by the learned potential PET-MAD, with every mass set to 25 u, under restraints that keep the channel whole, its back bonds free of anions, the anions apart and the film unpolarised. Then r²SCAN relaxed it for up to about eight steps at one k-point, with the channel's inner planes held, and lined up the two sides by the potentials at their atoms. The insulator's edges are medians over 6 cells of the glass alone, which PET-MAD quenched and r²SCAN relaxed. They are from PBE0 with 1/ε∞ of exact exchange, in one snapshot of PET-MAD's zero-point and 300 K vibrations. The channel's edges are HSE06's at r²SCAN's lattice, with the valence edge raised as spin–orbit coupling raises r²SCAN's. The code is our DFT code, but for the channel's lattice and spin–orbit shift and the glass's ε∞, which are VASP's.", "check_against_measurements": {"summary": "This method failed its check, against internal photoemission from one group on 12 channels and photoemission from seven groups on silicon. Between channels, a change in the insulator's conduction edge over the channel's valence edge was 0.68 eV off (root mean square), where 0.5 was allowed and predicting no change gives 0.70. A change of insulator was 0.69 eV off for electrons, against 0.64, and 0.87 for holes, against 0.92. Without silica, both were about twice as far off as predicting no change. Against internal photoemission, the conduction edges of insulators other than silica lay 0.5 eV too low on silicon, on average, and 0.5 eV too high on germanium. Barriers for holes were 0.7 eV too high on average, and Al₂O₃'s and HfO₂'s on silicon 0.9 to 2.3 eV too high. Nine of the alloy channels weren't compared, SiGe among them. The channel's gap, which the barrier for electrons subtracts, is unchecked, as are the density, the permittivity and the bonds.", "properties": {}}, "caveats": ["The potential feels no long-range field, and it sets where the ions near the interface end up, and so the interface's dipole. Melting eight pairs again in r²SCAN moved their mean barriers by up to 0.7 eV, and the standard errors leave that out.", "A stack has a gap if r²SCAN gives it over 0.3 eV at its one k-point. The others are averaged in, and the mean is unsound if they are the majority.", "By our own rule, a cell is partly crystallised if its cations' strongest Bragg peak is over half a perfect crystal's. Glassy ones have 0.15 to 0.4 of it, and some lie between.", "The hybrid's gaps of these glasses can miss those of real films by about 2 eV either way. Silica's is 9.9 eV against a measured 8.9 (Afanas'ev and Stesmans, 2000)."], "this_stack": {"electron_barrier_ev": 2.029, "hole_barrier_ev": 2.585, "r2scan_gap_at_one_k_point_ev": 0.696}, "mean_of_all_stacks": {"electron_barrier_ev": 2.129, "hole_barrier_ev": 2.485, "percent_with_a_gap": 90.0}, "partly_crystallised": false, "strongest_bragg_peak_of_the_cations": 0.325, "mean_atom_of_the_channel_faces": {"bonds_to_insulator_anions": 2.062, "bonds_to_insulator_cations": 0.0, "bonds_along_the_face": 0.0, "share_with_under_four_bonds": 0.0}, "largest_force_left_ev_angstrom": 0.092, "quench_ps": 14.1, "structure_from_learned_potential": {"lattice_angstrom": [[11.106, 0.0, 0.0], [0.0, 11.106, 0.0], [0.0, 0.0, 30.362]], "sites_fractional": [["Si", 0.0118, 0.9803, 0.4864], ["Ge", 0.2669, 0.2611, 0.4523], ["Si", 0.9881, 0.4533, 0.4688], ["Ge", 0.2598, 0.7666, 0.4512], ["Si", 0.4703, 0.9692, 0.4571], ["Ge", 0.7686, 0.25, 0.4525], ["Si", 0.4791, 0.4801, 0.4523], ["Ge", 0.7912, 0.7774, 0.4655], ["Si", 0.1142, 0.3698, 0.4121], ["Ge", 0.3811, 0.1146, 0.4084], ["Si", 0.1118, 0.8949, 0.4166], ["Ge", 0.3795, 0.624, 0.4067], ["Si", 0.6256, 0.3735, 0.412], ["Ge", 0.8997, 0.1056, 0.4147], ["Si", 0.6317, 0.8767, 0.4167], ["Ge", 0.8943, 0.6179, 0.4215], ["Si", 0.9987, 0.2444, 0.3658], ["Ge", 0.2406, 0.9996, 0.3655], ["Si", 0.0058, 0.751, 0.3704], ["Ge", 0.2406, 0.4985, 0.3657], ["Si", 0.5054, 0.2486, 0.3658], ["Ge", 0.7494, 0.0051, 0.3679], ["Si", 0.5104, 0.754, 0.3668], ["Ge", 0.7524, 0.5072, 0.3694], ["Si", 0.1223, 0.125, 0.3201], ["Ge", 0.3778, 0.375, 0.3201], ["Si", 0.1223, 0.625, 0.3201], ["Ge", 0.3778, 0.875, 0.3201], ["Si", 0.6223, 0.125, 0.3201], ["Ge", 0.8778, 0.375, 0.3201], ["Si", 0.6223, 0.625, 0.3201], ["Ge", 0.8778, 0.875, 0.3201], ["Si", 0.0027, 0.0, 0.2743], ["Ge", 0.2472, 0.25, 0.2743], ["Si", 0.0027, 0.5, 0.2743], ["Ge", 0.2472, 0.75, 0.2743], ["Si", 0.5027, 0.0, 0.2743], ["Ge", 0.7472, 0.25, 0.2743], ["Si", 0.5027, 0.5, 0.2743], ["Ge", 0.7472, 0.75, 0.2743], ["Si", 0.1223, 0.375, 0.2286], ["Ge", 0.3778, 0.125, 0.2286], ["Si", 0.1223, 0.875, 0.2286], ["Ge", 0.3778, 0.625, 0.2286], ["Si", 0.6223, 0.375, 0.2286], ["Ge", 0.8778, 0.125, 0.2286], ["Si", 0.6223, 0.875, 0.2286], ["Ge", 0.8778, 0.625, 0.2286], ["Si", 0.0027, 0.25, 0.1829], ["Ge", 0.2472, 0.0, 0.1829], ["Si", 0.0027, 0.75, 0.1829], ["Ge", 0.2472, 0.5, 0.1829], ["Si", 0.5027, 0.25, 0.1829], ["Ge", 0.7472, 0.0, 0.1829], ["Si", 0.5027, 0.75, 0.1829], ["Ge", 0.7472, 0.5, 0.1829], ["Si", 0.1223, 0.125, 0.1372], ["Ge", 0.3778, 0.375, 0.1372], ["Si", 0.1223, 0.625, 0.1372], ["Ge", 0.3778, 0.875, 0.1372], ["Si", 0.6223, 0.125, 0.1372], ["Ge", 0.8778, 0.375, 0.1372], ["Si", 0.6223, 0.625, 0.1372], ["Ge", 0.8778, 0.875, 0.1372], ["Si", 0.0057, 0.0015, 0.0915], ["Ge", 0.249, 0.2448, 0.0932], ["Si", 0.0061, 0.5003, 0.0921], ["Ge", 0.2456, 0.7495, 0.0904], ["Si", 0.509, 0.9952, 0.0914], ["Ge", 0.7491, 0.2451, 0.0912], ["Si", 0.5071, 0.5004, 0.0913], ["Ge", 0.7503, 0.7432, 0.0899], ["Si", 0.1184, 0.3643, 0.0492], ["Ge", 0.3918, 0.1323, 0.0495], ["Si", 0.1215, 0.8793, 0.0445], ["Ge", 0.3823, 0.6255, 0.046], ["Si", 0.6272, 0.3722, 0.0463], ["Ge", 0.887, 0.1275, 0.045], ["Si", 0.6188, 0.862, 0.0437], ["Ge", 0.8936, 0.6279, 0.0445], ["Si", 0.9857, 0.2717, 0.9974], ["Ge", 0.2692, 0.0027, 0.0053], ["Si", 0.9929, 0.771, 0.996], ["Ge", 0.271, 0.4662, 0.0092], ["Si", 0.4894, 0.2687, 0.0005], ["Ge", 0.7721, 0.9752, 0.0062], ["Si", 0.4692, 0.7687, 0.9957], ["Ge", 0.7741, 0.4822, 0.0046], ["O", 0.2916, 0.4241, 0.5751], ["O", 0.1862, 0.1364, 0.5875], ["O", 0.0525, 0.7322, 0.9511], ["Lu", 0.0041, 0.0342, 0.5805], ["Lu", 0.3009, 0.5322, 0.5199], ["Lu", 0.9051, 0.0456, 0.8149], ["Lu", 0.959, 0.3438, 0.6535], ["O", 0.6765, 0.6546, 0.755], ["O", 0.619, 0.1712, 0.7809], ["O", 0.8238, 0.4532, 0.5789], ["Lu", 0.7753, 0.47, 0.895], ["Lu", 0.9699, 0.3438, 0.8049], ["O", 0.2706, 0.4794, 0.6978], ["Lu", 0.7261, 0.832, 0.7183], ["O", 0.6125, 0.1641, 0.6856], ["O", 0.1328, 0.7545, 0.8102], ["O", 0.048, 0.9842, 0.7749], ["Lu", 0.534, 0.7197, 0.5334], ["Lu", 0.3138, 0.0647, 0.5425], ["O", 0.5726, 0.8931, 0.5631], ["O", 0.999, 0.9465, 0.8842], ["O", 0.4957, 0.5514, 0.4992], ["O", 0.3646, 0.3927, 0.4682], ["O", 0.27, 0.0441, 0.8654], ["O", 0.9542, 0.6054, 0.7847], ["Lu", 0.0111, 0.0809, 0.7076], ["O", 0.3075, 0.918, 0.5921], ["O", 0.2682, 0.781, 0.8891], ["O", 0.3942, 0.6923, 0.6671], ["O", 0.5281, 0.2046, 0.9549], ["O", 0.9635, 0.0987, 0.5124], ["O", 0.3823, 0.57, 0.8454], ["Lu", 0.1316, 0.5598, 0.7437], ["O", 0.4805, 0.0576, 0.4991], ["Lu", 0.1079, 0.1032, 0.8979], ["Lu", 0.6132, 0.0805, 0.5506], ["O", 0.7215, 0.2969, 0.8766], ["O", 0.7885, 0.3955, 0.7767], ["Lu", 0.2567, 0.068, 0.6486], ["Lu", 0.3197, 0.7674, 0.8184], ["O", 0.0526, 0.2299, 0.9528], ["O", 0.1271, 0.6804, 0.6147], ["Lu", 0.002, 0.8033, 0.7614], ["Lu", 0.4497, 0.5365, 0.7082], ["O", 0.3474, 0.9247, 0.7779], ["Lu", 0.5917, 0.9661, 0.8171], ["O", 0.4698, 0.7252, 0.945], ["O", 0.7989, 0.0099, 0.5841], ["O", 0.2167, 0.5094, 0.9578], ["Lu", 0.6623, 0.1391, 0.9059], ["Lu", 0.3173, 0.8174, 0.7157], ["Lu", 0.3283, 0.3837, 0.8197], ["O", 0.2301, 0.2217, 0.5069], ["O", 0.2114, 0.0783, 0.7219], ["O", 0.9667, 0.2319, 0.5908], ["O", 0.7427, 0.0217, 0.9517], ["Lu", 0.7614, 0.8158, 0.5849], ["O", 0.5076, 0.0423, 0.8838], ["O", 0.3814, 0.3611, 0.9868], ["O", 0.077, 0.4519, 0.6122], ["Lu", 0.4771, 0.835, 0.6249], ["Lu", 0.2375, 0.2864, 0.719], ["O", 0.3868, 0.8554, 0.4784], ["O", 0.0211, 0.1806, 0.8433], ["Lu", 0.3811, 0.9163, 0.9117], ["O", 0.8871, 0.3737, 0.9816], ["O", 0.5163, 0.7982, 0.8367], ["O", 0.7712, 0.4202, 0.6792], ["Lu", 0.0974, 0.4111, 0.9101], ["O", 0.9748, 0.8297, 0.5817], ["Lu", 0.8365, 0.5405, 0.7275], ["O", 0.471, 0.3064, 0.8588], ["Lu", 0.9727, 0.5806, 0.5789], ["Lu", 0.1368, 0.3082, 0.5648], ["Lu", 0.622, 0.3384, 0.8158], ["O", 0.263, 0.0521, 0.949], ["O", 0.1043, 0.2337, 0.6748], ["O", 0.8747, 0.3622, 0.4825], ["O", 0.7036, 0.1984, 0.5027], ["O", 0.352, 0.6693, 0.5676], ["O", 0.3363, 0.215, 0.7783], ["Lu", 0.5332, 0.6181, 0.8041], ["Lu", 0.4746, 0.0914, 0.728], ["O", 0.8472, 0.6632, 0.6237], ["Lu", 0.267, 0.5548, 0.6265], ["O", 0.3817, 0.8888, 0.9886], ["O", 0.1359, 0.7496, 0.7121], ["O", 0.5922, 0.9414, 0.7487], ["O", 0.9068, 0.8752, 0.488], ["Lu", 0.0706, 0.7314, 0.8778], ["O", 0.1284, 0.9502, 0.5208], ["O", 0.3752, 0.2156, 0.6787], ["O", 0.1998, 0.6931, 0.4993], ["O", 0.3745, 0.6706, 0.7593], ["O", 0.4031, 0.9544, 0.6775], ["O", 0.7482, 0.0072, 0.8607], ["O", 0.7279, 0.7317, 0.517], ["O", 0.0798, 0.9749, 0.6488], ["O", 0.8673, 0.7135, 0.8798], ["Lu", 0.2245, 0.0608, 0.7926], ["O", 0.4503, 0.1344, 0.586], ["O", 0.8255, 0.8553, 0.7919], ["O", 0.6036, 0.6771, 0.5952], ["O", 0.6608, 0.876, 0.6513], ["O", 0.9453, 0.4283, 0.8695], ["O", 0.1562, 0.3975, 0.7829], ["O", 0.2262, 0.2967, 0.8824], ["Lu", 0.8022, 0.674, 0.816], ["O", 0.713, 0.5328, 0.956], ["Lu", 0.6973, 0.5263, 0.6232], ["Lu", 0.1867, 0.7962, 0.5619], ["Lu", 0.7468, 0.0603, 0.6489], ["Lu", 0.7495, 0.2526, 0.7285], ["O", 0.869, 0.9481, 0.6939], ["Lu", 0.3277, 0.6078, 0.9094], ["Lu", 0.3798, 0.1946, 0.9], ["O", 0.6822, 0.22, 0.5978], ["O", 0.8904, 0.7187, 0.7095], ["O", 0.1576, 0.5658, 0.8796], ["O", 0.904, 0.1827, 0.7655], ["O", 0.674, 0.5415, 0.843], ["O", 0.5236, 0.4531, 0.6505], ["O", 0.8648, 0.1865, 0.6781], ["Lu", 0.9984, 0.7929, 0.6544], ["Lu", 0.8204, 0.2786, 0.5523], ["O", 0.8776, 0.8612, 0.9829], ["Lu", 0.516, 0.2634, 0.6337], ["Lu", 0.8362, 0.8866, 0.9074], ["O", 0.0616, 0.4758, 0.5158], ["O", 0.4886, 0.4429, 0.7734], ["O", 0.0048, 0.4574, 0.7116]]}, "structure_after_r2scan": {"lattice_angstrom": [[11.106, 0.0, 0.0], [0.0, 11.106, 0.0], [0.0, 0.0, 30.362]], "sites_fractional": [["Si", 0.023, 0.9601, 0.4826], ["Ge", 0.2663, 0.2592, 0.4507], ["Si", 0.9877, 0.4496, 0.4656], ["Ge", 0.2663, 0.7592, 0.4492], ["Si", 0.4725, 0.9677, 0.4552], ["Ge", 0.7703, 0.2441, 0.4502], ["Si", 0.4791, 0.4774, 0.4505], ["Ge", 0.789, 0.7724, 0.463], ["Si", 0.115, 0.3649, 0.4104], ["Ge", 0.3805, 0.1129, 0.4076], ["Si", 0.119, 0.8866, 0.4155], ["Ge", 0.3835, 0.6204, 0.4045], ["Si", 0.627, 0.3688, 0.4118], ["Ge", 0.9014, 0.1016, 0.4131], ["Si", 0.636, 0.8777, 0.4154], ["Ge", 0.8902, 0.6134, 0.4201], ["Si", 0.9958, 0.2427, 0.3644], ["Ge", 0.2406, 0.9982, 0.3644], ["Si", 0.0044, 0.7488, 0.3695], ["Ge", 0.2403, 0.4964, 0.3648], ["Si", 0.5043, 0.2479, 0.3652], ["Ge", 0.7501, 0.0057, 0.3661], ["Si", 0.5118, 0.7549, 0.3659], ["Ge", 0.7504, 0.5036, 0.3683], ["Si", 0.1223, 0.125, 0.3201], ["Ge", 0.3778, 0.375, 0.3201], ["Si", 0.1223, 0.625, 0.3201], ["Ge", 0.3778, 0.875, 0.3201], ["Si", 0.6223, 0.125, 0.3201], ["Ge", 0.8778, 0.375, 0.3201], ["Si", 0.6223, 0.625, 0.3201], ["Ge", 0.8778, 0.875, 0.3201], ["Si", 0.0027, 0.0, 0.2743], ["Ge", 0.2472, 0.25, 0.2743], ["Si", 0.0027, 0.5, 0.2743], ["Ge", 0.2472, 0.75, 0.2743], ["Si", 0.5027, 0.0, 0.2743], ["Ge", 0.7472, 0.25, 0.2743], ["Si", 0.5027, 0.5, 0.2743], ["Ge", 0.7472, 0.75, 0.2743], ["Si", 0.1223, 0.375, 0.2286], ["Ge", 0.3778, 0.125, 0.2286], ["Si", 0.1223, 0.875, 0.2286], ["Ge", 0.3778, 0.625, 0.2286], ["Si", 0.6223, 0.375, 0.2286], ["Ge", 0.8778, 0.125, 0.2286], ["Si", 0.6223, 0.875, 0.2286], ["Ge", 0.8778, 0.625, 0.2286], ["Si", 0.0027, 0.25, 0.1829], ["Ge", 0.2472, 0.0, 0.1829], ["Si", 0.0027, 0.75, 0.1829], ["Ge", 0.2472, 0.5, 0.1829], ["Si", 0.5027, 0.25, 0.1829], ["Ge", 0.7472, 0.0, 0.1829], ["Si", 0.5027, 0.75, 0.1829], ["Ge", 0.7472, 0.5, 0.1829], ["Si", 0.1223, 0.125, 0.1372], ["Ge", 0.3778, 0.375, 0.1372], ["Si", 0.1223, 0.625, 0.1372], ["Ge", 0.3778, 0.875, 0.1372], ["Si", 0.6223, 0.125, 0.1372], ["Ge", 0.8778, 0.375, 0.1372], ["Si", 0.6223, 0.625, 0.1372], ["Ge", 0.8778, 0.875, 0.1372], ["Si", 0.0047, 0.003, 0.091], ["Ge", 0.248, 0.2456, 0.093], ["Si", 0.005, 0.5006, 0.0918], ["Ge", 0.2457, 0.7502, 0.0901], ["Si", 0.5069, 0.9957, 0.0911], ["Ge", 0.7479, 0.2465, 0.0912], ["Si", 0.5059, 0.5016, 0.0908], ["Ge", 0.7491, 0.7443, 0.09], ["Si", 0.1169, 0.3644, 0.048], ["Ge", 0.3893, 0.132, 0.0485], ["Si", 0.1213, 0.8805, 0.0435], ["Ge", 0.3804, 0.6261, 0.0444], ["Si", 0.6261, 0.3733, 0.0454], ["Ge", 0.8843, 0.1292, 0.0439], ["Si", 0.6164, 0.8617, 0.0428], ["Ge", 0.8912, 0.6286, 0.044], ["Si", 0.9826, 0.273, 0.9959], ["Ge", 0.2694, 0.0022, 0.0033], ["Si", 0.9893, 0.7735, 0.9961], ["Ge", 0.2686, 0.4666, 0.008], ["Si", 0.4862, 0.2703, 0.0001], ["Ge", 0.7684, 0.9763, 0.006], ["Si", 0.4665, 0.7694, 0.9937], ["Ge", 0.7722, 0.4839, 0.0033], ["O", 0.2857, 0.422, 0.575], ["O", 0.1743, 0.1335, 0.5843], ["O", 0.0469, 0.7331, 0.9508], ["Lu", 0.9917, 0.034, 0.5774], ["Lu", 0.2996, 0.5274, 0.5193], ["Lu", 0.9002, 0.0424, 0.8138], ["Lu", 0.9513, 0.3455, 0.6518], ["O", 0.6659, 0.6563, 0.7539], ["O", 0.6084, 0.1747, 0.7794], ["O", 0.8101, 0.4668, 0.5725], ["Lu", 0.774, 0.4712, 0.8936], ["Lu", 0.9648, 0.3409, 0.8031], ["O", 0.265, 0.4822, 0.6968], ["Lu", 0.7156, 0.834, 0.7187], ["O", 0.6013, 0.1654, 0.684], ["O", 0.12, 0.7566, 0.8098], ["O", 0.0375, 0.9827, 0.7712], ["Lu", 0.5259, 0.7227, 0.5317], ["Lu", 0.3077, 0.0634, 0.5411], ["O", 0.5648, 0.8954, 0.5616], ["O", 0.9916, 0.9488, 0.8829], ["O", 0.494, 0.5511, 0.497], ["O", 0.3633, 0.3912, 0.4658], ["O", 0.2678, 0.0452, 0.8637], ["O", 0.9466, 0.6036, 0.7822], ["Lu", 0.0003, 0.0808, 0.7056], ["O", 0.303, 0.9176, 0.5908], ["O", 0.2592, 0.7852, 0.8886], ["O", 0.3864, 0.695, 0.6661], ["O", 0.5261, 0.2081, 0.954], ["O", 0.9676, 0.0768, 0.507], ["O", 0.3714, 0.5726, 0.8444], ["Lu", 0.1225, 0.5593, 0.7426], ["O", 0.4758, 0.0571, 0.497], ["Lu", 0.1061, 0.1021, 0.8964], ["Lu", 0.6063, 0.0829, 0.5498], ["O", 0.7162, 0.2989, 0.8749], ["O", 0.7809, 0.3955, 0.7747], ["Lu", 0.2448, 0.0699, 0.647], ["Lu", 0.3063, 0.7758, 0.8172], ["O", 0.0465, 0.2285, 0.9507], ["O", 0.1219, 0.6792, 0.6134], ["Lu", 0.9936, 0.8024, 0.7597], ["Lu", 0.4444, 0.542, 0.7086], ["O", 0.3311, 0.9303, 0.7761], ["Lu", 0.5843, 0.9731, 0.8169], ["O", 0.4688, 0.7255, 0.9428], ["O", 0.7882, 0.0122, 0.5829], ["O", 0.2138, 0.5093, 0.9565], ["Lu", 0.659, 0.1418, 0.9057], ["Lu", 0.3066, 0.821, 0.7149], ["Lu", 0.3199, 0.3853, 0.8189], ["O", 0.2262, 0.2226, 0.505], ["O", 0.1995, 0.0832, 0.7203], ["O", 0.9546, 0.2348, 0.5854], ["O", 0.7355, 0.0204, 0.9512], ["Lu", 0.7531, 0.8164, 0.5837], ["O", 0.5042, 0.0515, 0.8816], ["O", 0.3773, 0.3601, 0.9848], ["O", 0.0644, 0.4526, 0.6086], ["Lu", 0.4694, 0.8376, 0.6245], ["Lu", 0.2269, 0.2891, 0.7167], ["O", 0.3953, 0.8482, 0.4747], ["O", 0.0355, 0.1707, 0.836], ["Lu", 0.3827, 0.9159, 0.908], ["O", 0.8872, 0.3774, 0.9791], ["O", 0.4977, 0.8105, 0.8396], ["O", 0.764, 0.4225, 0.6761], ["Lu", 0.0927, 0.4116, 0.9101], ["O", 0.9681, 0.8295, 0.5785], ["Lu", 0.8261, 0.5407, 0.7258], ["O", 0.4626, 0.31, 0.8575], ["Lu", 0.9656, 0.5853, 0.5759], ["Lu", 0.1289, 0.3087, 0.5631], ["Lu", 0.6139, 0.3419, 0.8151], ["O", 0.2606, 0.0536, 0.9472], ["O", 0.0966, 0.234, 0.6707], ["O", 0.8747, 0.3582, 0.4789], ["O", 0.7035, 0.1941, 0.5003], ["O", 0.3486, 0.667, 0.5664], ["O", 0.3289, 0.2189, 0.7752], ["Lu", 0.5238, 0.6248, 0.8055], ["Lu", 0.4612, 0.0949, 0.7278], ["O", 0.8402, 0.665, 0.6215], ["Lu", 0.2641, 0.5552, 0.6262], ["O", 0.3819, 0.8907, 0.9851], ["O", 0.1265, 0.749, 0.71], ["O", 0.5793, 0.943, 0.7484], ["O", 0.92, 0.8522, 0.4821], ["Lu", 0.0641, 0.7339, 0.8783], ["O", 0.1415, 0.9386, 0.5163], ["O", 0.3638, 0.2175, 0.6761], ["O", 0.2041, 0.6882, 0.4968], ["O", 0.3689, 0.678, 0.7588], ["O", 0.3923, 0.9571, 0.6763], ["O", 0.743, 0.0081, 0.8599], ["O", 0.7213, 0.7379, 0.5147], ["O", 0.0687, 0.9746, 0.6464], ["O", 0.8617, 0.7136, 0.8786], ["Lu", 0.209, 0.0703, 0.7921], ["O", 0.4424, 0.1375, 0.584], ["O", 0.816, 0.8558, 0.7898], ["O", 0.5971, 0.6801, 0.5932], ["O", 0.6516, 0.8761, 0.6504], ["O", 0.9423, 0.4202, 0.8674], ["O", 0.1477, 0.3966, 0.7807], ["O", 0.2201, 0.2991, 0.8809], ["Lu", 0.7974, 0.6739, 0.8149], ["O", 0.7115, 0.5346, 0.9544], ["Lu", 0.6899, 0.5301, 0.6211], ["Lu", 0.1867, 0.7928, 0.5612], ["Lu", 0.7363, 0.0593, 0.6486], ["Lu", 0.7401, 0.252, 0.7276], ["O", 0.8571, 0.95, 0.692], ["Lu", 0.3206, 0.6116, 0.9088], ["Lu", 0.3752, 0.1989, 0.9004], ["O", 0.6704, 0.2292, 0.595], ["O", 0.8795, 0.7197, 0.7076], ["O", 0.1485, 0.5679, 0.8794], ["O", 0.8916, 0.1804, 0.7646], ["O", 0.668, 0.5439, 0.8422], ["O", 0.513, 0.4588, 0.6492], ["O", 0.8554, 0.1882, 0.6758], ["Lu", 0.9905, 0.7915, 0.6528], ["Lu", 0.806, 0.2901, 0.5507], ["O", 0.874, 0.8627, 0.982], ["Lu", 0.5058, 0.2675, 0.6326], ["Lu", 0.8299, 0.8866, 0.9072], ["O", 0.06, 0.4738, 0.5125], ["O", 0.4808, 0.4497, 0.7739], ["O", 0.9973, 0.4589, 0.7089]]}, "definitions": "The barrier for holes is the channel's valence edge less the insulator's, and that for electrons is the insulator's conduction edge less the channel's. By our own rule, the glass's valence edge passes over one filled level for every 20 anions, which in oxides usually puts it 0.2 to 0.7 eV under the highest, and with nitrogen can put it further. Its conduction edge passes over up to as many empty levels that are spread over fewer than ten atoms.", "run_times": ["r²SCAN and HSE06 on the channel's crystal in our DFT code (8 atoms): 40 s on 16 vCPUs (AMD EPYC).", "melt, quench and vibrations of the glass with PET-MAD, 6 runs (100 atoms): 776 to 1,995 s each on 4 vCPUs (AMD EPYC, Intel Xeon).", "r²SCAN relaxation of the glass in our DFT code, 6 runs (100 atoms): 135 to 831 s each on 16 vCPUs (AMD EPYC).", "levels of the glass in our DFT code, once with HSE06 and twice with dielectric-dependent PBE0, 6 runs (100 atoms): 531 to 915 s each on 16 vCPUs (AMD EPYC, Intel Xeon).", "melt and quench of the insulator on the channel with PET-MAD, 10 runs (219 atoms): 887 to 3,743 s each on 16 vCPUs (AMD EPYC, Intel Xeon).", "r²SCAN relaxation of the stack in our DFT code, 10 runs (219 atoms): 185 to 736 s each on 16 vCPUs (AMD EPYC, Intel Xeon)."]}